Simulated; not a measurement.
{"formula": "Y2S3", "space_group": "Pnma", "property": "point defect", "of": {"defect": "interstitial S"}, "method": {"name": "HSE06 supercell at one k-point, with the atoms held where r²SCAN left them after a search in PBEsol, and corrected for its size", "program": "VASP 6.6.1, with our DFT code for the band gap and the permittivities, and pydefect 0.10.1 for the correction"}, "notes": ["Charges from +2 to −2 were calculated, in a supercell of 60 atoms whose images lie 10.5 Å apart. There, at one mean-value k-point, away from Γ, VASP relaxed 19 defect structures with PBEsol, and then, with r²SCAN, the best at each charge that the defect held. A relaxation stops, often at its first step in the second functional, once it is predicted to gain under 4 meV more in the first or 8 meV in the second, and that gain is counted. One that runs out of steps may have up to 50 meV left. The size correction (after Kumagai and Oba) uses a static permittivity of 16.5 to 18.2 by axis.", "Only its likeliest places were calculated, so a lower one may have been missed. Only the nearest neighbours are listed, so longer bonds may be left out.", "The remaining notes are on the crystal's structure and ground state.", "A real form can lie above another if it is made at high pressure or temperature. DFT can also misrank two forms, as r²SCAN puts rutile above anatase, and hcp Co above bcc."], "caution": "The crystal's structure or ground state is in some doubt; see the notes after the results.", "structure": {"cell": {"a": 10.638, "b": 3.872, "c": 10.512}, "sites": [["Y", "4c", 0.0099, 0.25, 0.1869], ["Y", "4c", 0.1916, 0.25, 0.5046], ["S", "4c", 0.1188, 0.25, 0.9445], ["S", "4c", 0.273, 0.25, 0.1949], ["S", "4c", 0.4535, 0.25, 0.8729]], "relaxed_in": "r²SCAN", "starting_structure": "a calculated one from the Materials Project"}, "values": {"host_band_gap_eV": 1.45, "stable_charges": [2, 0], "transition_levels": [{"charges": "+2/0", "above_valence_band_eV": 0.8, "below_conduction_band_eV": 0.66}]}, "ground_state": {"method": "r²SCAN", "program": "our DFT code", "energy_above_hull_meV_per_atom": 17, "magnetic_order": "none"}, "notes_on_the_results": {"notes": ["VASP then ran HSE06 on three of the defect's structures and on the perfect cell, with the atoms held. Those are the states that were stable in r²SCAN or might become so, and the hybrid hasn't tested any other charge. The valence-band top is the perfect cell's highest level, moved by r²SCAN's step from its k-point to the true top, and the gap of 1.5 eV is HSE06's by our DFT code.", "As the Fermi level rises through the gap, the defect's charge goes from +2 to 0. (+2/0) lies 0.80 eV above the valence-band top and 0.66 eV below the conduction-band bottom. It takes more than one electron at once (negative U), and there the charge +1 lies 0.18 eV higher. No negative state was found to be stable in the gap.", "Counting from the valence-band top, the study from r²SCAN's energies, in the same gap, has (+2/0) at 0.75 eV.", "At a charge of 0, it has 2 S at 2.18 to 2.55 Å and 1 Y at 2.55 Å. At a charge of +2, it has 2 S at 2.09 Å.", "The remaining notes are on the crystal's structure and ground state.", "The crystal lies 17 meV per atom above another structure of this formula, one built by analogy with a form of Tm₂S₃, in space group Ia-3.", "Another structure of this formula, a measured one (COD 4030479) in space group P2_1/m, lies 7 meV per atom below the crystal.", "At its size, the gap in r²SCAN is typically 20 to 40% too narrow, by our tests, and can be under half the real one."], "on_the_method": {"known_error": "This sort of defect wasn't checked systematically, but donors' levels deeper than 0.1 eV were 0.3 eV from measured ones on average, and anion vacancies' 0.5 eV."}}, "run_times": {"this_property": ["Our DFT code, r²SCAN single point (20 atoms, 24 k-points): 11 s on 4 vCPUs (Intel Xeon).", "Our DFT code, HSE06 single point (20 atoms, 32 k-points): 57 s on 32 vCPUs (Intel Xeon).", "Our DFT code, r²SCAN single point with band energies (20 atoms, 48 k-points, bands at 4 k-points): 18 s on 4 vCPUs (Intel Xeon).", "Our DFT code, r²SCAN DFPT Γ-point phonons, permittivity and Born charges with their ground state (20 atoms, 72 k-points, further k-points of its own for the field's response): 2.7 min on 16 vCPUs (AMD EPYC).", "pydefect, finite-size charge corrections, 19 runs: 2 to 4 s each on 4 vCPUs, summing to 49 s.", "Its runs, timed or not, include those on the perfect crystal, and the semilocal search for the defect's structures."]}}